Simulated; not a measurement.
{"formula": "Cu3CrS4", "space_group": "I-42m", "property": "band gap", "method": {"name": "HSE06, without phonons or spin–orbit coupling", "program": "dft", "known_error": "In our tests HSE06 and r²SCAN disagreed on which magnets are half-metals, as on Co₂MnSi and Co₂FeSi, and we have no test of one spin's gap against measurement."}, "notes": ["HSE06 exaggerates a metal's splitting of the spins, and can make a half-metal of one that really has no such gap, or no moments.", "The calculation keeps the crystal's symmetry, so it could miss a gap that needs orbitals or charges to order, or atoms to pair.", "The remaining notes are on the crystal's structure and ground state.", "Without a U, r²SCAN can turn an insulating sulfide or selenide with moments into a metal, as r²SCAN did GaV₄S₈ in our tests, though most such metals had no gap in HSE06 either.", "r²SCAN can give a metal moments that are too large, or that the real one lacks, and can choose the wrong order."], "structure": {"cell": {"a": 5.22, "c": 10.332}, "sites": [["Cu", "2a", 0, 0, 0], ["Cu", "4d", 0, 0.5, 0.25], ["Cr", "2b", 0, 0, 0.5], ["S", "8i", 0.2432, 0.2432, 0.3773]], "relaxed_in": "r²SCAN", "starting_structure": "a calculated one from the Alexandria database"}, "values": {"band_gap_eV": 0.0, "gap_of_one_spin_eV": 2.8}, "ground_state": {"method": "r²SCAN", "program": "dft", "energy_above_hull_meV_per_atom": 55, "band_gap_eV": 0.0, "magnetic_order": "ferromagnetic"}, "notes_on_the_results": {"notes": ["It is a half-metal in HSE06: the minority spin has a gap of 2.80 eV, with the Fermi level about 0.3 eV above the gap's lower edge.", "In r²SCAN it is a half-metal too.", "The remaining notes are on the crystal's structure and ground state.", "Another structure of this formula, one built by analogy with a form of Cu₃VS₄, in space group P-43m, lies 9 meV per atom below the crystal."]}, "run_times": {"this_property": ["HSE06 single point with band energies, 2 runs (8 atoms, 5×5×5 k-mesh, bands at 12 k-points, spin-polarised): 45 to 68 s each on 16 vCPUs (AMD EPYC).", "PBEsol+U single point, 4 runs (8 atoms, 16 k-points, spin-polarised): 9 to 12 s each on 4 vCPUs (Intel Xeon), summing to 45 s.", "PBEsol+U search for the lowest filling of the orbitals (8 atoms, 16 k-points, spin-polarised, light settings): 7 s on 4 vCPUs (Intel Xeon).", "Together these used 34 vCPU-minutes."]}}